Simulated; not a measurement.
{"material": "PdGe on InGaAs₂(110)", "family": "semiconductors under one contact", "design": {"semiconductor": "InGaAs2", "face": "(110)", "contact": "PdGe"}, "name": "PdGe on InGaAs₂(110)", "semiconductor": "InGaAs2", "semiconductor_face": "(110)", "contact": "PdGe", "contact_structure": "MnP type", "contact_space_group": "Pnma", "spin": "none, so any magnetic order is left out", "terminating_element": null, "segregated_element": null, "method": "Periodic cells of alternating semiconductor and contact, each with two interfaces and its own orientation of the contact, which takes the strain. The learned potential PET-MAD chose each cell's endings and arrangement. Our DFT code then relaxed all but the semiconductor's middle in r²SCAN (PAW, 480 eV). A barrier joins r²SCAN's Fermi level to the bulk's HSE06 band edges through the electrostatic potential in that middle, with spin–orbit coupling in the valence edge. It and the interface energy are means of the cell's two interfaces. The interface energy is against the bulk semiconductor and the strained contact, whose strain energy is the learned potential's, at the chemical potentials given, which are in the middle of any range that is left free, and against the pure element for any added atoms. That with no reservoir has each cell at the potentials that favour it least, of those that the two crystals allow with the difference between the two mixed elements held as given. A relaxation has settled once its forces are under 0.12 eV/Å and the next step promises under 0.03 eV, or once they are under 0.35 eV/Å and two steps have gained under 0.03 eV.", "check_against_measurements": {"summary": "The calculated electron barriers were compared with 84 published values, for cleanly laid metals and a few silicides on 16 semiconductors, and their difference between two semiconductors under one contact was 0.42 eV off (root mean square), or 0.38 eV without two partly finished cases. Diamond, SiC, GaN and ZnO were then set aside, as their barriers had been 0.6 to 1.2 eV off in separate checks of changing the contact, and on the other eleven it was 0.30 eV off, against 0.58 eV for predicting none, with barriers that were 0.16 eV too low on average, and nearly 0.4 eV on ZnS, ZnTe and CdTe. The difference between two contacts on one III–V crystal was worse than predicting none, and so was that between two nitrides or other such compounds on Si or Ge. On Ge, counting a later comparison, six of the seven contacts that were calculated under 0.35 eV measure 0.49 to 0.60. The ordered alloys, InAs, GaSb, AlSb, AlP, BP, BAs, BeTe, CdSe, the polar faces of CdS, compound contacts on any of these but Si and Ge, hole barriers, interface energies and the effect of changing the face are unchecked.", "properties": {"electron barrier": {"bar": "missed, with an error in a change of 0.42 eV, against a bar of 0.40 and 1.50 for predicting no change, once two partly finished cases are counted", "least_change_taken_as_resolved": "0.45 eV"}}, "failed": {"a barrier's change between two contacts on one III–V crystal": "an error in a change of 0.22 eV, against a bar of 0.40 and 0.17 for predicting no change", "a barrier's change between two nitrides or other such compounds on Si or Ge": "an error in a change of 0.36 eV, against a bar of 0.40 and 0.26 for predicting no change"}}, "notes": ["arsenic's chemical potential is against its layers as r²SCAN relaxed them, which lie much further apart than in grey arsenic", "every interface is clean and at 0 K; the search lets the outer 3 to 4 Å of each crystal mix, which for a reactive metal can take up most or all of the contact, as that may be only 11 Å thick", "the search is short and can miss the lowest arrangement, and the barriers have no image lowering or band bending", "the k-mesh is shifted to leave out the zone's centre, so states at a band's very edge aren't sampled; a negative barrier means that the Fermi level lies in the band, and its size is rough", "VASP supplied the band edges' small steps from the k-mesh to the true extrema, and the spin–orbit shift", "the two mixed elements' chemical potentials differ as the energies of formation of InAs and GaAs do, or as nearly as the contact allows", "InGaAs₂ is an ordered crystal, which stands for the alloy with equal parts"], "caution": "Some of these results are doubtful; see the notes after them.", "electron_barrier_eV": 0.03, "hole_barrier_eV": 0.48, "hse06_band_gap_eV": 0.52, "interface_energy_J_per_m2": 0.72, "interface_energy_with_no_reservoir_J_per_m2": 1.01, "values_are": "means over the cells", "cells_without_a_result": 0, "barrier_standard_error_eV": 0.1, "barrier_standard_error_is": "from the 0.14 eV by which such a contact's cells usually scatter", "chemical_potentials_against_the_elements_eV": {"In": -0.36, "Ga": -0.49, "As": -0.36, "Pd": -0.42, "Ge": -0.42}, "cells": [{"contact_face": "(001)", "contact_strains_percent": [2.5, -6.6], "area_angstrom2": 98.4, "formula": "As50Ga24Ge50In27Pd60", "electron_barrier_eV": 0.03, "hole_barrier_eV": 0.49, "interface_energy_J_per_m2": 0.62, "rough_electron_barriers_at_the_semiconductors_upper_and_lower_faces_from_the_field_in_its_middle_eV": [0.12, -0.06], "k_mesh": [4, 2, 1], "largest_force_eV_per_angstrom": 0.053, "relaxation_settled": true, "thickest_mixed_layer_angstrom": 0.0, "contact_atoms": 110, "contact_atoms_over_3.6_angstrom_from_the_semiconductors": 86, "structure_from_the_learned_potential": {"lattice_angstrom": [[0.0, 5.92, 0.0], [-16.617, 0.0, 0.0], [-2.442, 1.592, 43.904]], "species": ["Pd", "Pd", "Pd", "Pd", "Pd", "Ge", "Ge", "Ge", "Ge", "Ge", "Ge", "Ge", "Ge", "Ge", "Ge", "Pd", "Pd", "Pd", "Pd", "Pd", "Pd", "Pd", "Pd", "Pd", "Pd", "As", "As", "As", "In", "As", "In", "In", "In", "Ga", "Ga", "As", "Ga", "As", "As", "Ga", "As", "As", "As", "As", "As", "In", "In", "In", "In", "Ga", "Ga", "Ga", "Ga", "As", "As", "As", "As", "As", "In", "As", "In", "As", "In", "As", "In", "Ga", "As", "Ga", "As", "Ga", "As", "Ga", "As", "As", "In", "As", "In", "As", "In", "As", "In", "Ga", "As", "Ga", "As", "Ga", "As", "Ga", "As", "As", "In", "As", "In", "As", "In", "As", "In", "Ga", "As", "Ga", "As", "Ga", "As", "Ga", "As", "As", "As", "As", "As", "In", "In", "In", "In", "Ga", "Ga", "Ga", "Ga", "As", "As", "As", "As", "In", "In", "In", "As", "As", "Pd", "Pd", "Pd", "Pd", "Pd", "Pd", "Pd", "Pd", "Pd", "Pd", "Ge", "Ge", "Ge", "Ge", "Ge", "Ge", "Ge", "Ge", "Ge", "Ge", "Pd", "Pd", "Pd", "Pd", "Pd", "Pd", "Pd", "Pd", "Pd", "Pd", "Ge", "Ge", "Ge", "Ge", "Ge", "Ge", "Ge", "Ge", "Ge", "Ge", "Pd", "Pd", "Pd", "Pd", "Pd", "Pd", "Pd", "Pd", "Pd", "Pd", "Ge", "Ge", "Ge", "Ge", "Ge", "Ge", "Ge", "Ge", "Ge", "Ge", "Pd", "Pd", "Pd", "Pd", "Pd", "Pd", "Pd", "Pd", "Pd", "Pd", "Ge", "Ge", "Ge", "Ge", "Ge", "Ge", "Ge", "Ge", "Ge", "Ge", "Pd", "Pd", "Pd", "Pd", "Pd"], "cartesian_positions_angstrom": [[-4.467, 3.458, -18.377], [-14.454, 3.476, -18.357], [-7.824, 3.462, -18.372], [-11.127, 3.483, -18.326], [-1.165, 3.478, -18.331], [-6.149, 5.306, -17.498], [-2.811, 5.325, -17.49], [-12.797, 5.3, -17.486], [-16.111, 5.305, -17.489], [-9.478, 5.329, -17.485], [-14.449, 1.637, -16.628], [-11.154, 1.719, -16.559], [-4.484, 1.579, -16.565], [-7.808, 1.606, -16.573], [-1.143, 1.718, -16.555], [-6.131, 3.341, -16.038], [-2.922, 3.422, -15.945], [-9.385, 3.433, -15.927], [-16.044, 3.432, -15.88], [-12.871, 3.431, -15.865], [-12.794, 0.459, -15.234], [-16.103, 0.474, -15.235], [-9.529, 0.531, -15.196], [-2.752, 0.511, -15.191], [-6.163, 0.443, -15.152], [-4.227, 4.784, -13.739], [-8.196, 4.772, -13.698], [-0.035, 4.628, -13.516], [-14.521, 2.969, -13.557], [-12.397, 4.609, -13.486], [-10.32, 2.966, -13.478], [-2.104, 2.97, -13.467], [-6.22, 2.948, -13.44], [-4.128, 5.873, -11.465], [-8.326, 5.875, -11.442], [-14.529, 1.368, -11.48], [-16.577, 5.909, -11.385], [-10.378, 1.344, -11.435], [-2.065, 1.339, -11.435], [-12.479, 5.915, -11.371], [-6.223, 1.326, -11.412], [-4.148, 4.553, -9.364], [-8.3, 4.549, -9.352], [-16.611, 4.552, -9.326], [-12.456, 4.552, -9.319], [-14.535, 2.959, -9.37], [-2.074, 2.961, -9.347], [-10.378, 2.961, -9.346], [-6.223, 2.96, -9.335], [-4.148, 5.917, -7.272], [-8.308, 5.918, -7.268], [-16.609, 5.924, -7.256], [-12.464, 5.926, -7.253], [-14.536, 1.372, -7.284], [-10.383, 1.363, -7.275], [-2.072, 1.362, -7.277], [-6.227, 1.357, -7.272], [-12.462, 4.557, -5.193], [-14.54, 2.96, -5.193], [-8.308, 4.557, -5.193], [-10.385, 2.96, -5.193], [-4.154, 4.557, -5.193], [-6.231, 2.96, -5.193], [-16.617, 4.557, -5.193], [-2.077, 2.96, -5.193], [-12.462, 0.0, -3.116], [-14.54, 1.363, -3.116], [-8.308, 0.0, -3.116], [-10.385, 1.363, -3.116], [-4.154, 0.0, -3.116], [-6.231, 1.363, -3.116], [-16.617, 0.0, -3.116], [-2.077, 1.363, -3.116], [-12.462, 4.557, -1.038], [-14.54, 2.96, -1.038], [-8.308, 4.557, -1.038], [-10.385, 2.96, -1.038], [-4.154, 4.557, -1.038], [-6.231, 2.96, -1.038], [-16.617, 4.557, -1.038], [-2.077, 2.96, -1.038], [-12.462, 0.0, 1.038], [-14.54, 1.363, 1.038], [-8.308, 0.0, 1.038], [-10.385, 1.363, 1.038], [-4.154, 0.0, 1.038], [-6.231, 1.363, 1.038], [-16.617, 0.0, 1.038], [-2.077, 1.363, 1.038], [-12.462, 4.557, 3.116], [-14.54, 2.96, 3.116], [-8.308, 4.557, 3.116], [-10.385, 2.96, 3.116], [-4.154, 4.557, 3.116], [-6.231, 2.96, 3.116], [-16.617, 4.557, 3.116], [-2.077, 2.96, 3.116], [-12.462, 0.0, 5.193], [-14.54, 1.363, 5.193], [-8.308, 0.0, 5.193], [-10.385, 1.363, 5.193], [-4.154, 0.0, 5.193], [-6.231, 1.363, 5.193], [-16.617, 0.0, 5.193], [-2.077, 1.363, 5.193], [-8.325, 4.471, 7.168], [-12.458, 4.484, 7.192], [-4.165, 4.569, 7.237], [-16.61, 4.574, 7.244], [-2.082, 2.969, 7.309], [-6.237, 2.911, 7.342], [-14.542, 2.904, 7.359], [-10.394, 2.856, 7.371], [-8.371, 5.794, 9.188], [-12.361, 5.808, 9.224], [-4.216, 5.949, 9.285], [-16.622, 5.921, 9.334], [-6.337, 1.354, 9.531], [-10.357, 1.301, 9.537], [-14.462, 1.354, 9.586], [-2.111, 1.502, 9.618], [-1.901, 4.188, 10.855], [-15.284, 4.073, 10.91], [-5.184, 4.028, 10.934], [-8.501, 4.138, 11.117], [-12.084, 4.134, 11.123], [-10.278, 2.316, 11.873], [-6.906, 2.195, 11.902], [-13.655, 2.168, 11.947], [-0.358, 2.02, 12.02], [-3.413, 2.057, 11.978], [-10.272, 5.11, 12.696], [-6.948, 5.142, 12.789], [-13.598, 5.134, 12.83], [-3.538, 5.099, 12.86], [-0.285, 5.081, 12.899], [-8.639, 1.021, 13.329], [-5.238, 0.995, 13.35], [-11.896, 1.017, 13.344], [-15.245, 0.985, 13.463], [-1.916, 0.927, 13.576], [-3.603, 3.154, 14.314], [-0.272, 3.154, 14.363], [-6.927, 3.204, 14.285], [-10.256, 3.225, 14.288], [-13.569, 3.198, 14.325], [-11.86, 5.095, 15.154], [-5.293, 5.076, 15.153], [-8.65, 5.094, 15.139], [-15.199, 5.055, 15.222], [-1.941, 5.002, 15.288], [-8.597, 2.12, 15.844], [-11.895, 2.116, 15.864], [-15.216, 2.082, 15.906], [-1.947, 2.069, 15.932], [-5.278, 2.092, 15.856], [-6.955, 6.18, 16.663], [-10.246, 6.202, 16.704], [-13.534, 6.176, 16.704], [-0.261, 6.157, 16.74], [-3.64, 6.16, 16.714], [-8.588, 3.975, 17.538], [-11.906, 3.974, 17.555], [-15.227, 3.957, 17.59], [-1.946, 3.94, 17.63], [-5.275, 3.962, 17.541], [-6.933, 2.117, 18.353], [-10.244, 2.136, 18.371], [-13.558, 2.118, 18.379], [-0.268, 2.108, 18.4], [-3.634, 2.108, 18.382], [-6.931, 5.076, 19.107], [-10.242, 5.083, 19.118], [-13.556, 5.076, 19.132], [-0.266, 5.066, 19.16], [-3.635, 5.067, 19.138], [-8.585, 1.007, 19.924], [-11.898, 1.005, 19.933], [-15.218, 0.996, 19.941], [-1.954, 0.989, 19.928], [-5.289, 0.999, 19.933], [-6.93, 3.212, 20.791], [-10.245, 3.216, 20.8], [-13.563, 3.206, 20.804], [-0.277, 3.2, 20.824], [-3.613, 3.199, 20.806], [-8.585, 5.057, 21.6], [-11.909, 5.054, 21.61], [-15.217, 5.049, 21.62], [-1.956, 5.049, 21.613], [-5.273, 5.049, 21.61], [-8.583, 2.092, 22.354], [-11.901, 2.089, 22.357], [-15.217, 2.088, 22.36], [-1.951, 2.087, 22.356], [-5.277, 2.085, 22.356], [-6.932, 6.167, 23.173], [-10.245, 6.17, 23.169], [-13.564, 6.173, 23.179], [-0.281, 6.166, 23.156], [-3.613, 6.171, 23.174], [-8.589, 3.951, 24.029], [-11.923, 3.947, 24.031], [-15.229, 3.951, 24.038], [-1.945, 3.95, 24.035], [-5.254, 3.943, 24.029], [-6.929, 2.105, 24.867], [-10.252, 2.106, 24.864], [-13.579, 2.115, 24.866], [-0.279, 2.103, 24.836], [-3.596, 2.112, 24.865]]}, "structure_relaxed_in_r2scan": {"lattice_angstrom": [[0.0, 5.92, 0.0], [-16.617, 0.0, 0.0], [-2.434, 1.557, 43.864]], "species": ["Pd", "Pd", "Pd", "Pd", "Pd", "Ge", "Ge", "Ge", "Ge", "Ge", "Ge", "Ge", "Ge", "Ge", "Ge", "Pd", "Pd", "Pd", "Pd", "Pd", "Pd", "Pd", "Pd", "Pd", "Pd", "As", "As", "As", "In", "As", "In", "In", "In", "Ga", "Ga", "As", "Ga", "As", "As", "Ga", "As", "As", "As", "As", "As", "In", "In", "In", "In", "Ga", "Ga", "Ga", "Ga", "As", "As", "As", "As", "As", "In", "As", "In", "As", "In", "As", "In", "Ga", "As", "Ga", "As", "Ga", "As", "Ga", "As", "As", "In", "As", "In", "As", "In", "As", "In", "Ga", "As", "Ga", "As", "Ga", "As", "Ga", "As", "As", "In", "As", "In", "As", "In", "As", "In", "Ga", "As", "Ga", "As", "Ga", "As", "Ga", "As", "As", "As", "As", "As", "In", "In", "In", "In", "Ga", "Ga", "Ga", "Ga", "As", "As", "As", "As", "In", "In", "In", "As", "As", "Pd", "Pd", "Pd", "Pd", "Pd", "Pd", "Pd", "Pd", "Pd", "Pd", "Ge", "Ge", "Ge", "Ge", "Ge", "Ge", "Ge", "Ge", "Ge", "Ge", "Pd", "Pd", "Pd", "Pd", "Pd", "Pd", "Pd", "Pd", "Pd", "Pd", "Ge", "Ge", "Ge", "Ge", "Ge", "Ge", "Ge", "Ge", "Ge", "Ge", "Pd", "Pd", "Pd", "Pd", "Pd", "Pd", "Pd", "Pd", "Pd", "Pd", "Ge", "Ge", "Ge", "Ge", "Ge", "Ge", "Ge", "Ge", "Ge", "Ge", "Pd", "Pd", "Pd", "Pd", "Pd", "Pd", "Pd", "Pd", "Pd", "Pd", "Ge", "Ge", "Ge", "Ge", "Ge", "Ge", "Ge", "Ge", "Ge", "Ge", "Pd", "Pd", "Pd", "Pd", "Pd"], "cartesian_positions_angstrom": [[-4.496, 3.513, -18.359], [-14.463, 3.527, -18.326], [-7.822, 3.518, -18.346], [-11.15, 3.522, -18.292], [-1.152, 3.522, -18.306], [-6.158, 5.346, -17.535], [-2.817, 5.334, -17.514], [-12.811, 5.315, -17.504], [-16.112, 5.322, -17.512], [-9.494, 5.339, -17.503], [-14.465, 1.652, -16.657], [-11.141, 1.687, -16.583], [-4.52, 1.62, -16.616], [-7.785, 1.635, -16.618], [-1.173, 1.686, -16.594], [-6.141, 3.401, -16.012], [-2.895, 3.428, -15.942], [-9.419, 3.438, -15.914], [-16.074, 3.432, -15.855], [-12.862, 3.429, -15.842], [-12.835, 0.456, -15.249], [-16.101, 0.461, -15.249], [-9.468, 0.524, -15.194], [-2.828, 0.515, -15.194], [-6.164, 0.446, -15.149], [-4.272, 4.794, -13.757], [-8.135, 4.787, -13.72], [-0.101, 4.633, -13.506], [-14.527, 3.038, -13.558], [-12.354, 4.617, -13.474], [-10.295, 2.944, -13.482], [-2.14, 2.922, -13.48], [-6.213, 2.855, -13.462], [-4.132, 5.852, -11.474], [-8.329, 5.857, -11.458], [-14.534, 1.386, -11.498], [-16.572, 5.907, -11.396], [-10.382, 1.335, -11.426], [-2.067, 1.323, -11.422], [-12.489, 5.919, -11.384], [-6.228, 1.303, -11.389], [-4.149, 4.546, -9.359], [-8.305, 4.546, -9.35], [-16.607, 4.558, -9.326], [-12.464, 4.561, -9.322], [-14.536, 2.956, -9.381], [-2.07, 2.958, -9.353], [-10.386, 2.962, -9.353], [-6.226, 2.955, -9.335], [-4.148, 5.912, -7.272], [-8.31, 5.914, -7.268], [-16.609, 5.922, -7.256], [-12.466, 5.924, -7.253], [-14.538, 1.371, -7.284], [-10.386, 1.362, -7.276], [-2.072, 1.36, -7.275], [-6.228, 1.352, -7.268], [-12.462, 4.557, -5.193], [-14.54, 2.96, -5.193], [-8.308, 4.557, -5.193], [-10.385, 2.96, -5.193], [-4.154, 4.557, -5.193], [-6.231, 2.96, -5.193], [-16.617, 4.557, -5.193], [-2.077, 2.96, -5.193], [-12.462, 0.0, -3.116], [-14.54, 1.363, -3.116], [-8.308, 0.0, -3.116], [-10.385, 1.363, -3.116], [-4.154, 0.0, -3.116], [-6.231, 1.363, -3.116], [-16.617, 0.0, -3.116], [-2.077, 1.363, -3.116], [-12.462, 4.557, -1.038], [-14.54, 2.96, -1.038], [-8.308, 4.557, -1.038], [-10.385, 2.96, -1.038], [-4.154, 4.557, -1.038], [-6.231, 2.96, -1.038], [-16.617, 4.557, -1.038], [-2.077, 2.96, -1.038], [-12.462, 0.0, 1.038], [-14.54, 1.363, 1.038], [-8.308, 0.0, 1.038], [-10.385, 1.363, 1.038], [-4.154, 0.0, 1.038], [-6.231, 1.363, 1.038], [-16.617, 0.0, 1.038], [-2.077, 1.363, 1.038], [-12.462, 4.557, 3.116], [-14.54, 2.96, 3.116], [-8.308, 4.557, 3.116], [-10.385, 2.96, 3.116], [-4.154, 4.557, 3.116], [-6.231, 2.96, 3.116], [-16.617, 4.557, 3.116], [-2.077, 2.96, 3.116], [-12.462, 0.0, 5.193], [-14.54, 1.363, 5.193], [-8.308, 0.0, 5.193], [-10.385, 1.363, 5.193], [-4.154, 0.0, 5.193], [-6.231, 1.363, 5.193], [-16.617, 0.0, 5.193], [-2.077, 1.363, 5.193], [-8.333, 4.49, 7.171], [-12.458, 4.503, 7.195], [-4.174, 4.566, 7.232], [-16.612, 4.574, 7.248], [-2.085, 2.957, 7.34], [-6.251, 2.91, 7.338], [-14.542, 2.903, 7.363], [-10.397, 2.859, 7.375], [-8.381, 5.8, 9.224], [-12.362, 5.812, 9.264], [-4.248, 5.96, 9.288], [-16.626, 5.923, 9.363], [-6.346, 1.385, 9.521], [-10.363, 1.313, 9.533], [-14.478, 1.38, 9.585], [-2.122, 1.485, 9.639], [-1.909, 4.14, 10.829], [-15.285, 4.046, 10.926], [-5.157, 4.044, 10.954], [-8.499, 4.126, 11.123], [-12.087, 4.106, 11.105], [-10.275, 2.303, 11.862], [-6.883, 2.219, 11.885], [-13.626, 2.156, 11.935], [-0.34, 2.016, 12.003], [-3.441, 2.053, 11.979], [-10.289, 5.119, 12.676], [-6.927, 5.141, 12.772], [-13.573, 5.136, 12.811], [-3.518, 5.094, 12.856], [-0.318, 5.069, 12.863], [-8.634, 1.023, 13.343], [-5.246, 0.994, 13.407], [-11.871, 1.034, 13.394], [-15.238, 0.97, 13.488], [-1.913, 0.922, 13.6], [-3.601, 3.166, 14.34], [-0.272, 3.16, 14.359], [-6.916, 3.217, 14.3], [-10.253, 3.229, 14.29], [-13.583, 3.208, 14.34], [-11.876, 5.079, 15.165], [-5.27, 5.045, 15.163], [-8.629, 5.085, 15.138], [-15.219, 5.027, 15.209], [-1.934, 4.991, 15.298], [-8.588, 2.109, 15.836], [-11.902, 2.104, 15.865], [-15.228, 2.062, 15.903], [-1.939, 2.059, 15.916], [-5.28, 2.071, 15.867], [-6.95, 6.171, 16.679], [-10.241, 6.199, 16.706], [-13.541, 6.17, 16.711], [-0.259, 6.15, 16.759], [-3.63, 6.154, 16.735], [-8.588, 3.971, 17.529], [-11.908, 3.966, 17.55], [-15.236, 3.943, 17.584], [-1.945, 3.936, 17.627], [-5.27, 3.945, 17.551], [-6.946, 2.124, 18.34], [-10.238, 2.143, 18.357], [-13.565, 2.123, 18.362], [-0.285, 2.115, 18.39], [-3.601, 2.114, 18.368], [-6.932, 5.08, 19.106], [-10.244, 5.086, 19.114], [-13.565, 5.079, 19.126], [-0.265, 5.069, 19.159], [-3.634, 5.07, 19.145], [-8.588, 1.002, 19.92], [-11.901, 1.003, 19.919], [-15.221, 0.994, 19.93], [-1.951, 0.977, 19.927], [-5.283, 1.004, 19.92], [-6.93, 3.203, 20.774], [-10.25, 3.207, 20.781], [-13.567, 3.201, 20.78], [-0.274, 3.193, 20.805], [-3.614, 3.195, 20.79], [-8.59, 5.039, 21.584], [-11.904, 5.039, 21.583], [-15.226, 5.033, 21.6], [-1.945, 5.026, 21.598], [-5.28, 5.037, 21.589], [-8.59, 2.081, 22.329], [-11.916, 2.081, 22.331], [-15.222, 2.072, 22.336], [-1.948, 2.067, 22.327], [-5.266, 2.079, 22.334], [-6.932, 6.168, 23.144], [-10.248, 6.17, 23.144], [-13.56, 6.164, 23.153], [-0.279, 6.163, 23.134], [-3.616, 6.162, 23.145], [-8.594, 3.945, 23.988], [-11.932, 3.956, 23.996], [-15.231, 3.951, 23.992], [-1.939, 3.945, 23.989], [-5.249, 3.955, 23.995], [-6.912, 2.118, 24.814], [-10.27, 2.122, 24.814], [-13.582, 2.116, 24.83], [-0.274, 2.11, 24.806], [-3.598, 2.115, 24.821]]}}, {"contact_face": "(010)", "contact_strains_percent": [2.5, -0.8], "area_angstrom2": 73.8, "formula": "As39Ga19Ge33In22Pd36", "electron_barrier_eV": 0.04, "hole_barrier_eV": 0.48, "interface_energy_J_per_m2": 0.81, "k_mesh": [4, 2, 1], "largest_force_eV_per_angstrom": 0.113, "relaxation_settled": true, "thickest_mixed_layer_angstrom": 0.1, "contact_atoms": 69, "contact_atoms_over_3.6_angstrom_from_the_semiconductors": 51, "structure_from_the_learned_potential": {"lattice_angstrom": [[0.0, 5.92, 0.0], [-12.462, 0.0, 0.0], [-3.415, -0.059, 43.39]], "species": ["Pd", "Pd", "Ge", "Ge", "Ge", "Ge", "Pd", "Pd", "Pd", "Pd", "Pd", "Ge", "Pd", "Ge", "Ge", "In", "As", "As", "In", "As", "In", "As", "Ga", "Ga", "Ga", "As", "As", "As", "As", "As", "In", "In", "In", "Ga", "Ga", "Ga", "As", "As", "As", "As", "In", "As", "In", "As", "In", "Ga", "As", "Ga", "As", "Ga", "As", "As", "In", "As", "In", "As", "In", "Ga", "As", "Ga", "As", "Ga", "As", "As", "In", "As", "In", "As", "In", "Ga", "As", "Ga", "As", "Ga", "As", "As", "As", "As", "In", "In", "In", "Ga", "Ga", "Ga", "As", "As", "As", "As", "In", "In", "In", "As", "As", "In", "Pd", "Ge", "Ge", "Pd", "Ga", "Pd", "Pd", "Pd", "Ge", "Ge", "Ge", "Pd", "Ge", "Pd", "Pd", "Ge", "Ge", "Ge", "Ge", "Pd", "Pd", "Pd", "Pd", "Pd", "Pd", "Pd", "Pd", "Ge", "Ge", "Ge", "Ge", "Ge", "Ge", "Ge", "Ge", "Pd", "Pd", "Pd", "Pd", "Pd", "Pd", "Pd", "Pd", "Ge", "Ge", "Ge", "Ge", "Ge", "Ge", "Ge", "Ge", "Pd", "Pd", "Pd", "Pd"], "cartesian_positions_angstrom": [[-6.113, 2.927, -17.515], [-5.427, 5.996, -17.451], [-3.859, 4.083, -17.342], [-1.543, 0.949, -17.343], [-9.937, 3.905, -17.321], [-7.765, 1.069, -17.291], [-11.613, 5.827, -17.361], [-12.299, 2.859, -17.352], [-2.334, 2.794, -15.939], [-9.175, 5.708, -15.784], [-3.058, 5.791, -15.658], [-0.721, 4.712, -15.68], [-8.506, 2.8, -15.63], [-10.798, 1.617, -15.675], [-4.67, 1.767, -15.681], [-6.167, 3.012, -13.785], [-8.298, 4.672, -13.685], [-4.14, 4.751, -13.551], [-10.334, 2.992, -13.381], [-0.031, 4.455, -13.321], [-2.244, 3.001, -13.232], [-6.23, 1.44, -11.579], [-8.242, 5.914, -11.449], [-4.212, 5.919, -11.404], [-12.445, 5.947, -11.362], [-10.338, 1.315, -11.403], [-2.102, 1.294, -11.326], [-8.28, 4.557, -9.369], [-4.189, 4.557, -9.337], [-12.444, 4.547, -9.322], [-6.236, 2.926, -9.406], [-10.356, 2.962, -9.346], [-2.09, 2.993, -9.317], [-8.296, 5.918, -7.274], [-4.166, 5.92, -7.265], [-12.456, 5.928, -7.259], [-6.233, 1.372, -7.288], [-10.373, 1.364, -7.27], [-2.079, 1.361, -7.265], [-8.308, 4.557, -5.193], [-10.385, 2.96, -5.193], [-4.154, 4.557, -5.193], [-6.231, 2.96, -5.193], [-12.462, 4.557, -5.193], [-2.077, 2.96, -5.193], [-8.308, 0.0, -3.116], [-10.385, 1.363, -3.116], [-4.154, 0.0, -3.116], [-6.231, 1.363, -3.116], [-12.462, 0.0, -3.116], [-2.077, 1.363, -3.116], [-8.308, 4.557, -1.038], [-10.385, 2.96, -1.038], [-4.154, 4.557, -1.038], [-6.231, 2.96, -1.038], [-12.462, 4.557, -1.038], [-2.077, 2.96, -1.038], [-8.308, 0.0, 1.038], [-10.385, 1.363, 1.038], [-4.154, 0.0, 1.038], [-6.231, 1.363, 1.038], [-12.462, 0.0, 1.038], [-2.077, 1.363, 1.038], [-8.308, 4.557, 3.116], [-10.385, 2.96, 3.116], [-4.154, 4.557, 3.116], [-6.231, 2.96, 3.116], [-12.462, 4.557, 3.116], [-2.077, 2.96, 3.116], [-8.308, 0.0, 5.193], [-10.385, 1.363, 5.193], [-4.154, 0.0, 5.193], [-6.231, 1.363, 5.193], [-12.462, 0.0, 5.193], [-2.077, 1.363, 5.193], [-12.456, 4.542, 7.247], [-4.172, 4.557, 7.277], [-8.305, 4.564, 7.298], [-10.377, 2.973, 7.246], [-2.084, 2.966, 7.268], [-6.243, 2.952, 7.284], [-12.433, 5.862, 9.333], [-4.154, 5.962, 9.327], [-8.35, 5.932, 9.379], [-10.396, 1.366, 9.315], [-2.038, 1.296, 9.302], [-6.272, 1.367, 9.391], [-4.113, 4.418, 11.275], [-1.991, 2.865, 11.356], [-6.384, 3.037, 11.411], [-10.313, 2.92, 11.405], [-12.445, 4.568, 11.471], [-8.336, 4.888, 11.654], [-8.477, 1.649, 13.372], [-0.052, 5.699, 13.75], [-1.707, 1.635, 13.698], [-4.242, 4.601, 13.729], [-6.533, 5.669, 13.761], [-10.151, 4.746, 13.856], [-11.761, 2.737, 13.826], [-5.852, 2.677, 14.01], [-2.592, 5.782, 15.312], [-0.918, 3.887, 15.326], [-5.004, 0.847, 15.409], [-11.198, 0.996, 15.479], [-3.293, 2.795, 15.392], [-7.212, 4.007, 15.518], [-9.516, 2.898, 15.654], [-8.827, 5.878, 15.688], [-3.981, 4.661, 17.177], [-10.323, 4.67, 17.31], [-1.905, 1.683, 17.171], [-8.043, 1.74, 17.306], [-0.24, 5.729, 17.179], [-6.396, 5.754, 17.309], [-11.982, 2.791, 17.237], [-5.676, 2.796, 17.168], [-3.317, 2.833, 18.969], [-9.569, 2.822, 19.006], [-2.578, 5.787, 18.979], [-8.816, 5.779, 18.995], [-11.254, 0.952, 18.969], [-4.955, 0.974, 18.996], [-0.93, 3.912, 18.986], [-7.126, 3.893, 18.984], [-4.028, 4.673, 20.743], [-10.28, 4.679, 20.76], [-1.873, 1.714, 20.743], [-8.094, 1.714, 20.749], [-0.215, 5.757, 20.744], [-6.427, 5.764, 20.734], [-11.941, 2.802, 20.766], [-5.686, 2.798, 20.76], [-3.324, 2.826, 22.515], [-9.556, 2.823, 22.499], [-2.578, 5.784, 22.519], [-8.81, 5.775, 22.507], [-11.231, 0.935, 22.528], [-4.977, 0.961, 22.508], [-0.919, 3.927, 22.52], [-7.136, 3.905, 22.521], [-4.022, 4.639, 24.268], [-10.272, 4.686, 24.288], [-1.855, 1.7, 24.258], [-8.083, 1.701, 24.218], [-0.19, 5.75, 24.334], [-6.41, 5.742, 24.225], [-11.93, 2.795, 24.228], [-5.722, 2.796, 24.337]]}, "structure_relaxed_in_r2scan": {"lattice_angstrom": [[0.0, 5.92, 0.0], [-12.462, 0.0, 0.0], [-3.405, -0.061, 43.316]], "species": ["Pd", "Pd", "Ge", "Ge", "Ge", "Ge", "Pd", "Pd", "Pd", "Pd", "Pd", "Ge", "Pd", "Ge", "Ge", "In", "As", "As", "In", "As", "In", "As", "Ga", "Ga", "Ga", "As", "As", "As", "As", "As", "In", "In", "In", "Ga", "Ga", "Ga", "As", "As", "As", "As", "In", "As", "In", "As", "In", "Ga", "As", "Ga", "As", "Ga", "As", "As", "In", "As", "In", "As", "In", "Ga", "As", "Ga", "As", "Ga", "As", "As", "In", "As", "In", "As", "In", "Ga", "As", "Ga", "As", "Ga", "As", "As", "As", "As", "In", "In", "In", "Ga", "Ga", "Ga", "As", "As", "As", "As", "In", "In", "In", "As", "As", "In", "Pd", "Ge", "Ge", "Pd", "Ga", "Pd", "Pd", "Pd", "Ge", "Ge", "Ge", "Pd", "Ge", "Pd", "Pd", "Ge", "Ge", "Ge", "Ge", "Pd", "Pd", "Pd", "Pd", "Pd", "Pd", "Pd", "Pd", "Ge", "Ge", "Ge", "Ge", "Ge", "Ge", "Ge", "Ge", "Pd", "Pd", "Pd", "Pd", "Pd", "Pd", "Pd", "Pd", "Ge", "Ge", "Ge", "Ge", "Ge", "Ge", "Ge", "Ge", "Pd", "Pd", "Pd", "Pd"], "cartesian_positions_angstrom": [[-6.139, 2.921, -17.476], [-5.47, 5.983, -17.467], [-3.878, 4.093, -17.333], [-1.488, 0.961, -17.327], [-9.917, 3.897, -17.331], [-7.791, 1.097, -17.31], [-11.594, 5.799, -17.335], [-12.286, 2.875, -17.307], [-2.328, 2.797, -15.952], [-9.144, 5.71, -15.784], [-3.05, 5.811, -15.67], [-0.722, 4.719, -15.662], [-8.529, 2.793, -15.576], [-10.819, 1.583, -15.658], [-4.66, 1.781, -15.722], [-6.156, 3.008, -13.817], [-8.284, 4.662, -13.675], [-4.141, 4.748, -13.553], [-10.346, 3.013, -13.368], [-0.052, 4.442, -13.294], [-2.263, 2.947, -13.273], [-6.224, 1.456, -11.584], [-8.233, 5.92, -11.462], [-4.213, 5.916, -11.411], [-12.448, 5.945, -11.354], [-10.338, 1.315, -11.406], [-2.102, 1.289, -11.32], [-8.281, 4.569, -9.37], [-4.189, 4.557, -9.337], [-12.443, 4.55, -9.313], [-6.241, 2.93, -9.411], [-10.353, 2.966, -9.351], [-2.088, 2.995, -9.327], [-8.296, 5.919, -7.276], [-4.166, 5.919, -7.268], [-12.456, 5.93, -7.257], [-6.233, 1.373, -7.291], [-10.372, 1.365, -7.272], [-2.081, 1.363, -7.268], [-8.308, 4.557, -5.193], [-10.385, 2.96, -5.193], [-4.154, 4.557, -5.193], [-6.231, 2.96, -5.193], [-12.462, 4.557, -5.193], [-2.077, 2.96, -5.193], [-8.308, 0.0, -3.116], [-10.385, 1.363, -3.116], [-4.154, 0.0, -3.116], [-6.231, 1.363, -3.116], [-12.462, 0.0, -3.116], [-2.077, 1.363, -3.116], [-8.308, 4.557, -1.038], [-10.385, 2.96, -1.038], [-4.154, 4.557, -1.038], [-6.231, 2.96, -1.038], [-12.462, 4.557, -1.038], [-2.077, 2.96, -1.038], [-8.308, 0.0, 1.038], [-10.385, 1.363, 1.038], [-4.154, 0.0, 1.038], [-6.231, 1.363, 1.038], [-12.462, 0.0, 1.038], [-2.077, 1.363, 1.038], [-8.308, 4.557, 3.116], [-10.385, 2.96, 3.116], [-4.154, 4.557, 3.116], [-6.231, 2.96, 3.116], [-12.462, 4.557, 3.116], [-2.077, 2.96, 3.116], [-8.308, 0.0, 5.193], [-10.385, 1.363, 5.193], [-4.154, 0.0, 5.193], [-6.231, 1.363, 5.193], [-12.462, 0.0, 5.193], [-2.077, 1.363, 5.193], [-12.465, 4.546, 7.247], [-4.177, 4.565, 7.279], [-8.307, 4.572, 7.292], [-10.385, 2.984, 7.243], [-2.088, 2.961, 7.282], [-6.247, 2.954, 7.291], [-12.423, 5.846, 9.352], [-4.176, 5.966, 9.339], [-8.358, 5.96, 9.369], [-10.409, 1.385, 9.303], [-2.043, 1.278, 9.311], [-6.281, 1.399, 9.413], [-4.125, 4.401, 11.262], [-2.015, 2.85, 11.369], [-6.439, 3.079, 11.474], [-10.287, 2.877, 11.452], [-12.459, 4.535, 11.484], [-8.39, 4.963, 11.654], [-8.406, 1.59, 13.366], [-0.049, 5.691, 13.748], [-1.722, 1.614, 13.714], [-4.22, 4.596, 13.737], [-6.469, 5.655, 13.826], [-10.166, 4.75, 13.856], [-11.811, 2.76, 13.782], [-5.86, 2.672, 14.051], [-2.582, 5.751, 15.336], [-0.891, 3.88, 15.392], [-4.953, 0.858, 15.458], [-11.215, 1.037, 15.469], [-3.275, 2.804, 15.401], [-7.214, 4.025, 15.564], [-9.509, 2.905, 15.575], [-8.851, 5.882, 15.678], [-3.999, 4.659, 17.181], [-10.326, 4.634, 17.309], [-1.894, 1.684, 17.18], [-8.051, 1.756, 17.291], [-0.23, 5.729, 17.181], [-6.402, 5.747, 17.305], [-11.965, 2.761, 17.298], [-5.672, 2.78, 17.172], [-3.31, 2.838, 18.964], [-9.541, 2.833, 19.077], [-2.589, 5.8, 18.965], [-8.816, 5.787, 18.968], [-11.223, 0.955, 18.965], [-4.95, 0.981, 18.986], [-0.943, 3.921, 18.996], [-7.123, 3.893, 18.982], [-4.022, 4.656, 20.73], [-10.274, 4.684, 20.748], [-1.876, 1.7, 20.722], [-8.051, 1.666, 20.742], [-0.199, 5.749, 20.722], [-6.402, 5.729, 20.705], [-11.961, 2.782, 20.76], [-5.689, 2.781, 20.769], [-3.315, 2.824, 22.497], [-9.53, 2.839, 22.411], [-2.591, 5.805, 22.477], [-8.805, 5.794, 22.513], [-11.201, 0.932, 22.488], [-4.975, 0.957, 22.489], [-0.951, 3.938, 22.471], [-7.135, 3.926, 22.503], [-4.017, 4.632, 24.231], [-10.298, 4.659, 24.233], [-1.846, 1.701, 24.226], [-8.065, 1.723, 24.168], [-0.19, 5.746, 24.271], [-6.39, 5.744, 24.234], [-11.919, 2.775, 24.121], [-5.716, 2.788, 24.285]]}}], "notes_on_the_results": {"notes": ["at electron barriers under 0.17 eV the Fermi level is inside r²SCAN's own conduction band, whose electrons may hold the barrier up", "the search could add or remove atoms at the chemical potentials given, as if from a reservoir, and the interface energy includes what that gained; had the two crystals been their only source, with pure elements left over or the alloy's proportions shifted, the same cells would give 1.01 J/m², or less if those elements reacted in turn", "the calculated gap is 0.2 to 0.4 eV narrower than the measured one"]}, "run_times": ["structure search with the learned potential PET-MAD, 2 runs (149 to 211 atoms): 1,190 to 1,653 s each on 16 vCPUs (AMD EPYC).", "r²SCAN relaxation in our DFT code (211 atoms): 203 s on 60 vCPUs (AMD EPYC).", "r²SCAN single point in our DFT code (211 atoms): 596 s on 60 vCPUs (AMD EPYC).", "r²SCAN relaxation in our DFT code (149 atoms): 219 s on 16 vCPUs (AMD EPYC).", "r²SCAN single point in our DFT code (149 atoms): 218 s on 16 vCPUs (AMD EPYC)."]}